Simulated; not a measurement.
{"formula": "Ba3ZnTe2O9", "space_group": "P-3m1", "property": "relaxed structure and formation energy", "method": {"name": "r²SCAN", "program": "dft", "known_error": "On oxides and halides in our tests, it missed measured formation enthalpies by 0.07 eV per atom and volumes by 1% on average. Its competing phases and elements may have used one too. Put on one zero, their energies agreed within 0.13 meV per atom in nine of ten, but about one magnetic run in fifty ended in another state."}, "notes": ["A learned potential took the relaxation's first steps, and DFT finished it. No distortion of lower symmetry was looked for, except any that an order of spins or orbitals brings, so the crystal may be unstable against one.", "The values with spin–orbit coupling rest on a further run, with no atom moved. All the others leave it out.", "The hull is built from a list of measured and predicted phases of these elements, in the same method. Most of those were relaxed by a learned potential and then loosely by DFT, which in a few left the potential's cell as it was.", "A label such as Ba1 counts that element's sites, in the structure's order.", "The formation energy is relative to bcc Ba, hcp Zn, trigonal Te and O₂ molecules.", "Our list of phases has no other structure of this formula, so none was compared."], "caution": "Some of these results are doubtful; see the notes after them.", "structure": {"cell": {"a": 5.879, "c": 7.202}, "sites": [["Ba", "1a", 0, 0, 0], ["Ba", "2d", "1/3", "2/3", 0.3355], ["Zn", "1b", 0, 0, 0.5], ["Te", "2d", "1/3", "2/3", 0.8209], ["O", "3e", 0.5, 0, 0], ["O", "6i", 0.1727, 0.8273, 0.6693]], "relaxed_in": "r²SCAN", "before_relaxation": {"source": "a calculated one from the Alexandria database", "space_group": "P-3m1", "cell": {"a": 5.949, "c": 7.288}, "sites": [["Ba", "1a", 0, 0, 0], ["Ba", "2d", "1/3", "2/3", 0.3363], ["Zn", "1b", 0, 0, 0.5], ["Te", "2d", "1/3", "2/3", 0.822], ["O", "3e", 0.5, 0, 0], ["O", "6i", 0.1727, 0.8273, 0.6701]]}}, "values": {"formation_energy_eV_per_atom": -2.083, "energy_above_hull_meV_per_atom": 88, "cohesive_energy_eV_per_atom": 4.6, "band_gap_eV": 0.0, "states_at_fermi_level_per_eV_per_atom": 0.018, "unenhanced_sommerfeld_coefficient_mJ_per_K2_per_mol_of_atoms": 0.04, "density_g_per_cm3": 6.75, "volume_Å3_per_atom": 14.37, "magnetic_order": "none", "formation_energy_with_spin_orbit_eV_per_atom": -2.074, "band_gap_with_spin_orbit_eV": 0.0, "states_at_fermi_level_with_spin_orbit_per_eV_per_atom": 0.018, "dimensions_of_bonding": 3, "is_polar": false, "nearest_neighbours_Å": {"Te–O": 1.97, "Zn–O": 2.14, "Ba–O": 2.91}, "neighbours": {"Ba1": "12 O (6 at 2.94 and 6 at 2.96 Å) [BaO₁₂ cuboctahedron]", "Ba2": "12 O (3 at 2.91, 6 at 2.94 and 3 at 2.95 Å) [BaO₁₂ cuboctahedron]", "Zn": "6 O at 2.14 Å [ZnO₆ octahedron]", "Te": "6 O (3 at 1.97 and 3 at 2.13 Å) [TeO₆ octahedron]", "O1": "2 Te at 2.13 Å (180° apart) and 4 Ba (2 at 2.94 and 2 at 2.95 Å)", "O2": "1 Te at 1.97 Å, 1 Zn at 2.14 Å (Te–O–Zn 179°) and 4 Ba (1 at 2.91, 2 at 2.94 and 1 at 2.96 Å)"}, "shortest_distances_of_other_pairs_Å": {"Ba–Zn": 3.6}, "lowest_mixture_of_other_formulas": [{"formula": "Ba2ZnTeO6", "space_group": "Fm-3m", "share_of_atoms": 0.667, "formation_energy_eV_per_atom": -2.208, "structure_is_from": "the Materials Project"}, {"formula": "BaTeO3", "space_group": "P2_1/m", "share_of_atoms": 0.333, "formation_energy_eV_per_atom": -2.097, "structure_is_from": "the Materials Project"}], "energy_above_that_mixture_meV_per_atom": 88}, "notes_on_the_results": {"notes": ["The states at the Fermi level are averaged over about 0.1 eV. The mesh of k-points doesn't resolve so few, so they and the Sommerfeld coefficient are only rough.", "Through its 12 O, Ba1 shares faces with 6 Ba, 2 Zn and 6 Te, and corners with 12 Ba. Through its 12 O, Ba2 shares faces with 6 Ba, 3 Zn and 5 Te, and corners with 12 Ba. Through its 6 O, Zn shares faces with 8 Ba, and corners with 6 Te. Through its 6 O, Te shares faces with 8 Ba, and corners with 3 Zn and 3 Te (Te–O–Te 180°).", "No lower state came from starting with parallel spins.", "It has no gap, as the valence and conduction bands overlap, by at least 0.25 eV.", "With spin–orbit coupling it has no gap, as the valence and conduction bands overlap by at least 0.21 eV. Without it there is none, as they overlap by at least 0.25 eV. The two overlaps come from different k-points, so a change in them needn't all be the coupling's.", "Its bands, in r²SCAN, touch or overlap only slightly, and that functional can close a real gap."]}, "run_times": {"relaxation_and_ground_state": ["The learned potential PET-MAD, first guess at the structure, which DFT may not use (15 atoms): 15 s on 4 vCPUs (AMD EPYC).", "r²SCAN single point, 5 runs (15 atoms): from 10 s (100 k-points, light settings) to 23 s (4×4×4 k-mesh, spin-polarised) on 4 vCPUs (AMD EPYC), summing to 82 s.", "r²SCAN single point (15 atoms, 525 k-points): 12 s on 16 vCPUs (AMD EPYC).", "r²SCAN relaxation (15 atoms, 100 k-points, 5 steps): 7 s on 16 vCPUs (AMD EPYC).", "r²SCAN single point with band energies, 2 runs (15 atoms, 288 k-points): 17 s (bands at 117 k-points) and 25 s (bands at 396 k-points) on 16 vCPUs (AMD EPYC).", "r²SCAN single point with band energies (15 atoms, 288 k-points, bands at 6 k-points): 18 s on 4 vCPUs (AMD EPYC).", "r²SCAN single point with density of states (15 atoms, 100 k-points, 800-point k-mesh for the density of states): 9 s on 16 vCPUs (AMD EPYC).", "r²SCAN+SOC single point with density of states (15 atoms, 100 k-points, 800-point k-mesh for the density of states): 98 s on 16 vCPUs (AMD EPYC).", "r²SCAN+SOC single point with band energies (15 atoms, 100 k-points, bands at 8 k-points): 13 s on 16 vCPUs (AMD EPYC).", "Together these used 56 vCPU-minutes."]}}